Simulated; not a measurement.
{"formula": "YGaSi", "space_group": "I4_1md", "property": "Bader charges", "method": {"name": "r²SCAN, with Bader's analysis of the density", "program": "our DFT code", "known_error": "In our tests on over 100 crystals, our DFT code's and VASP's mean charges of an element differed by 0.01 e in the median, and by about 0.3 e at most, in perchlorates, where our DFT code's match a calculation with all the electrons."}, "notes": ["A Bader charge is not an oxidation state: in a salt it's usually smaller, and in an alloy it also counts how the atoms share the space.", "Our own script averages the atoms' charges, and gives any maximum of the density on a bond between two like atoms of a non-metal or metalloid to those atoms.", "Electrons between the atoms, as in an electride, count as an atom's unless the density has a maximum there."], "values": {"mean_charges_e": {"Y": 1.6, "Ga": -0.66, "Si": -0.93}, "mean_basin_volumes_Å3": {"Y": 16.3, "Ga": 20.3, "Si": 22.5}}, "structure": {"cell": {"a": 4.096, "c": 14.074}, "sites": [["Y", "4a", 0, 0, 0], ["Ga", "4a", 0, 0, 0.4167], ["Si", "4a", 0, 0, 0.5829]], "relaxed_in": "r²SCAN", "starting_structure": "a calculated one from the Alexandria database"}, "ground_state": {"method": "r²SCAN", "program": "our DFT code", "energy_above_hull_meV_per_atom": 7, "magnetic_order": "none"}, "notes_on_the_results": {"notes": ["The remaining notes are on the crystal's structure and ground state.", "The crystal lies 7 meV per atom above another structure of this formula, one from Alexandria in space group Imma."]}, "run_times": {"this_property": ["Our DFT code, r²SCAN single point with Bader charges (6 atoms, 800 k-points): 16 s on 4 vCPUs (AMD EPYC)."]}}